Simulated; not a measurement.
{"material": "amorphous Si₃₈B₃₄Al₂₈ oxide", "nominal_atomic_percent": {"Al": 10.41, "B": 12.64, "O": 62.83, "Si": 14.13}, "how_its_cells_were_made": "The learned potential PET-MAD-S 1.6 cooled 6 melts of about 100 atoms (starting temperature 4200 to 4500 K) at 120 K/ps, with its pressure corrected to DFT's, to 45% of their starting temperature, and then to 300 K in a few ps. VASP, in r²SCAN+rVV10 without spin, then relaxed each glass's atoms and volume at 0 K. Springs kept the hot anions from pairing. So fast a quench leaves more disorder than a real glass has, and the composition may really crystallise or unmix.", "cell": "Number 2 of 6. One cell's values scatter about the glass's.", "atoms_in_the_cell": {"Al": 11, "B": 13, "O": 64, "Si": 14}, "structure": {"method": "A learned potential's quench, last relaxed in r²SCAN+rVV10 by our DFT code.", "cubic_cell_side_angstrom": 10.992, "positions_angstrom": {"Al": [[5.65, 7.2, 7.46], [7.85, 6.12, 6.27], [9.98, 8.68, 9.97], [7.8, 5.43, 3.17], [6.12, 5.68, 10.3], [1.72, 7.11, 8.7], [10.7, 6.49, 3.28], [8.8, 6.91, 0.78], [4.59, 8.47, 9.63], [10.13, 2.85, 1.08], [3.65, 2.41, 1.88]], "B": [[10.86, 8.5, 7.24], [10.33, 5.15, 5.87], [9.34, 3.19, 3.84], [3.35, 0.03, 3.14], [5.96, 4.1, 6.55], [10.36, 2.85, 6.05], [0.4, 10.5, 6.17], [9.46, 0.94, 6.82], [7.99, 9.12, 1.52], [3.28, 7.02, 6.1], [0.85, 8.94, 2.11], [6.49, 10.38, 4.96], [8.53, 8.26, 7.7]], "O": [[5.32, 6.88, 9.19], [0.47, 10.23, 1.94], [4.63, 2.93, 3.22], [2.54, 6.74, 4.93], [9.58, 4.39, 9.39], [10.58, 6.09, 4.92], [6.38, 5.38, 6.9], [2.63, 7.06, 7.28], [2.67, 4.09, 4.55], [8.91, 8.73, 0.59], [7.65, 6.71, 4.57], [0.09, 4.01, 6.01], [0.25, 8.14, 8.52], [6.26, 10.92, 3.7], [6.5, 2.97, 7.07], [9.24, 5.26, 6.67], [10.22, 2.05, 7.15], [2.75, 1.11, 2.73], [1.0, 5.6, 9.15], [1.32, 0.41, 5.75], [10.98, 1.47, 0.53], [0.75, 9.2, 6.45], [7.27, 6.61, 0.19], [0.14, 4.46, 0.49], [4.96, 5.02, 0.46], [9.25, 6.07, 2.29], [2.1, 6.08, 0.54], [8.24, 4.0, 3.96], [4.62, 7.23, 6.05], [10.13, 3.13, 2.76], [4.22, 10.36, 2.09], [9.66, 2.42, 4.95], [5.19, 9.07, 8.04], [0.15, 8.06, 2.83], [5.01, 4.05, 5.59], [3.71, 5.75, 2.77], [2.04, 8.55, 1.48], [8.6, 8.79, 8.91], [4.42, 1.5, 0.59], [2.42, 3.52, 1.41], [7.33, 9.3, 5.13], [8.58, 3.26, 0.44], [10.08, 10.81, 6.38], [6.85, 9.86, 1.33], [8.11, 0.86, 6.95], [6.95, 4.42, 9.52], [2.85, 7.89, 9.95], [2.25, 0.05, 0.15], [5.72, 8.45, 3.3], [4.57, 9.94, 10.53], [1.19, 5.45, 2.85], [10.13, 6.79, 10.59], [3.38, 10.46, 4.38], [8.2, 8.51, 2.75], [10.97, 10.02, 10.38], [5.76, 10.81, 5.98], [5.85, 0.72, 8.32], [6.28, 5.9, 2.59], [4.4, 7.44, 1.01], [3.52, 10.81, 7.1], [7.41, 7.57, 7.23], [8.0, 2.14, 9.14], [9.59, 8.19, 6.82], [3.55, 1.86, 5.5]], "Si": [[10.71, 5.31, 10.03], [3.82, 0.04, 0.4], [1.55, 4.8, 1.32], [0.64, 0.01, 0.48], [5.76, 9.89, 2.55], [2.94, 0.39, 5.69], [2.58, 5.54, 3.89], [5.1, 10.59, 7.43], [7.09, 1.71, 7.89], [4.01, 3.17, 4.67], [4.93, 5.98, 1.74], [7.19, 8.17, 3.98], [2.83, 7.51, 0.58], [8.23, 3.56, 9.9]]}}, "density": {"method": "The volume that VASP's r²SCAN+rVV10 gave after the learned potential's quench.", "known_error": "It was 4% from the measured density (root mean square) in 45 oxide glasses and dense films.", "g_per_cm3": 2.32}, "thermal_conductivity": {"method": "Calculated by the harmonic theory of Allen and Feldman, in r²SCAN+rVV10 without spin, by our plane-wave PAW DFT code. That relaxed the cell's atoms again at its volume, to 0.003 eV/Å, and found its force constants by perturbation theory, at 500 eV and Γ. They were interpolated to 4×4×4 wavevectors, with the long-ranged forces of the Born charges. A mode's diffusivity sums its couplings to the others by the heat flux, and we gave that sum's delta function a Gaussian's standard deviation of 1.7 meV, which is four spacings of the lower half of the modes. The modes have Bose–Einstein statistics, and the structure is frozen at every temperature. Anharmonicity, the long free paths of sound waves, any electrons' heat and a film's interfaces are left out.", "known_error": "It usually reads low, and it failed its check on films. For about 55 bulk oxide glasses at room temperature, it gave a median 0.8 of the measured value, and 0.65 to 1.1 for eight in ten. About a quarter of those were measured as diffusivities, which we multiplied by our own heat capacities. For 19 oxide and nitride films the median was 0.8 too, but that range was 0.5 to 1.6, and it predicted the changes between one laboratory's films no better than assuming none. In–Zn and In–Ga–Zn oxides read 0.45 to 0.75, and no oxide of Hf or Zr could be checked. Other temperatures are nearly unchecked, and the cold values can be much lower still, as Si₃N₄'s was at 100 K.", "at_300_k_w_per_m_k": 0.792, "along_x_y_and_z_at_300_k_w_per_m_k": [0.876, 0.77, 0.73], "by_temperature_w_per_m_k": {"100 K": 0.374, "150 K": 0.53, "200 K": 0.644, "250 K": 0.728, "300 K": 0.792, "400 K": 0.88, "500 K": 0.935, "600 K": 0.971}}, "dielectric_response": {"method": "Perturbation theory in r²SCAN+rVV10 by our DFT code, on a shifted 2×2×2 mesh, with the ions' part from the harmonic modes at Γ. One soft mode can dominate that part in a cell.", "known_error": "These weren't themselves checked against measurements. In 356 oxide cells both constants were a median 2% above those of a method in VASP, whose static constant erred by about 25% against measured oxides. That one was 1.6 to 1.8 times too high for five of nine films with much La or Zr, and only 0.4 to 0.6 of the four highest measured constants, those of Nb₂O₅, SrTa₂O₆, LaLuO₃ and a bismuth borate.", "electronic_dielectric_constant": 2.3, "static_dielectric_constant": 4.87, "mean_born_charges_e": {"Al": 2.71, "B": 2.17, "O": -1.61, "Si": 3.2}}, "run_times": ["r²SCAN+rVV10 relaxation, perturbation theory with a field and Allen–Feldman sums in our DFT code (102 atoms): 363 s on 16 vCPUs (AMD EPYC)."]}